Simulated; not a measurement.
{"formula": "V2RhGa", "space_group": "Pmmn", "property": "magnetic ground state among collinear orders", "method": {"name": "r²SCAN", "program": "dft", "known_error": "On metals of V to Ni other than oxides and halides in our tests, it told rightly whether a magnet has a net moment or is an antiferromagnet in 82 of 96, made strong magnets' net moments 14% too large on average, and gave moments to 13 of 22 that have no magnetic order. Its competing phases and elements may have used any of our builds. Put on one zero, their energies agreed within 0.13 meV per atom in nine of ten, but about one magnetic run in fifty ended in another state."}, "notes": ["The moments are spins alone, and a site's is that within a sphere whose radius is about 0.4 of its atom's shortest bond.", "Plain r²SCAN's moments in the antiferromagnetic metals that we tested were about right where the measured ones are large, but 1 to 2 μB too high where those are about 2 μB or less. Plain r²SCAN also gives moments, small or large, to many metals that have no magnetic order."], "caution": "Some of these results are doubtful; see the notes after them.", "values": {"magnetic_order": "antiferromagnetic", "kind_of_order_is_decided_in_this_method": true, "net_moment_μB_per_formula_unit": 0.0, "site_moments_μB": {"V": [1.19, -1.19]}, "list_of_orders": [{"order": "the ground state's order (spins opposed in all of the V–V pairs at 2.40 Å, half at 2.64 Å, all at 2.66 Å and none at 4.87 Å)", "energy_meV_per_magnetic_atom": -52}, {"order": "spins opposed in all of the V–V pairs at 2.40 Å, none at 2.64 Å, all at 2.66 Å and all at 4.87 Å", "energy_meV_per_magnetic_atom": -48}, {"order": "spins opposed in all of the V–V pairs at 2.40 Å, half at 2.64 Å, all at 2.66 Å and all at 4.87 Å", "energy_meV_per_magnetic_atom": -47}, {"order": "spins opposed in all of the V–V pairs at 2.40 Å, none at 2.64 Å, all at 2.66 Å and none at 4.87 Å", "energy_meV_per_magnetic_atom": -47}, {"order": "no moments", "energy_meV_per_magnetic_atom": 0}]}, "structure": {"origin_choice": 2, "cell": {"a": 4.383, "b": 5.121, "c": 4.892}, "sites": [["V", "4e", 0.25, 0.5063, 0.1508], ["Rh", "2a", 0.25, 0.25, 0.6461], ["Ga", "2b", 0.25, 0.75, 0.653]], "relaxed_in": "r²SCAN", "starting_structure": "a calculated one from the Alexandria database"}, "ground_state": {"method": "r²SCAN", "program": "dft", "energy_above_hull_meV_per_atom": 48}, "notes_on_the_results": {"notes": ["By their coarse meshes of k-points, the list's energies can be several meV off.", "Spins are opposed in all of the V–V pairs at 2.50 Å and in all at 2.63 Å. The spins form (120) layers 1.1 Å apart, two up and two down.", "This is the lowest state found from 19 collinear starts. The list's distances and energies, per V, are from rougher runs with fewer k-points, on the structure relaxed from parallel spins. With the two compared states relaxed and with the full k-points, this state lies 66 meV per V below the state without moments. The list leaves out further states, from −35 up.", "In its magnetic order, a distortion shifts atoms by up to 0.01 Å, which is averaged out in the structure that is given."]}}